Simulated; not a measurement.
{"formula": "CaAu4InGa2", "space_group": "R-3m", "property": "relaxed structure and formation energy", "method": {"name": "r²SCAN", "program": "dft", "known_error": "On alloys and other crystals with few anions or none in our tests, it missed measured formation enthalpies by 0.05 eV per atom and volumes by 1.5% on average. Its competing phases and elements may have used any of our builds. Put on one zero, their energies agreed within 0.13 meV per atom in nine of ten, but about one magnetic run in fifty ended in another state."}, "notes": ["A learned potential took the relaxation's first steps, and DFT finished it. No distortion of lower symmetry was looked for, except any that an order of spins or orbitals brings, so the crystal may be unstable against one.", "The values with spin–orbit coupling rest on a further run, with no atom moved. All the others leave it out.", "The hull is built from a list of measured and predicted phases of these elements, in the same method. Most of those were relaxed by a learned potential and then loosely by DFT, which in a few left the potential's cell as it was.", "In our tests the cohesive energies of 22 transition metals missed by 0.4 eV per atom on average, and a compound carries its elements' errors in proportion.", "The states at the Fermi level are averaged over about 0.1 eV.", "A label such as Au1 counts that element's sites, in the structure's order.", "The formation energy is relative to fcc Ca, fcc Au, tetragonal In and α-Ga.", "Our list of phases has no other structure of this formula, so none was compared."], "structure": {"cell": {"a": 4.357, "c": 29.954}, "sites": [["Ca", "3a", 0, 0, 0], ["Au", "6c", 0, 0, 0.1192], ["Au", "6c", 0, 0, 0.3961], ["In", "3b", 0, 0, 0.5], ["Ga", "6c", 0, 0, 0.2554]], "relaxed_in": "r²SCAN", "before_relaxation": {"source": "a calculated one from the Alexandria database", "space_group": "R-3m", "cell": {"a": 4.432, "c": 29.816}, "sites": [["Ca", "3a", 0, 0, 0], ["Au", "6c", 0, 0, 0.1192], ["Au", "6c", 0, 0, 0.3942], ["In", "3b", 0, 0, 0.5], ["Ga", "6c", 0, 0, 0.2545]]}}, "values": {"formation_energy_eV_per_atom": -0.394, "energy_above_hull_meV_per_atom": 94, "cohesive_energy_eV_per_atom": 3.38, "band_gap_eV": 0.0, "states_at_fermi_level_per_eV_per_atom": 0.36, "unenhanced_sommerfeld_coefficient_mJ_per_K2_per_mol_of_atoms": 0.84, "density_g_per_cm3": 10.95, "volume_Å3_per_atom": 20.52, "magnetic_order": "none", "formation_energy_with_spin_orbit_eV_per_atom": -0.399, "band_gap_with_spin_orbit_eV": 0.0, "states_at_fermi_level_with_spin_orbit_per_eV_per_atom": 0.37, "dimensions_of_bonding": 3, "is_polar": false, "nearest_neighbours_Å": {"Au–Ga": 2.56, "Au–In": 2.89, "Ca–Au": 3.14}, "neighbours": {"Ca": "8 Au (6 at 3.14 and 2 at 3.57 Å) and 6 Ga at 3.43 Å", "Au1": "3 Ga at 2.80 Å, 3 In at 2.89 Å, 3 Au at 3.03 Å and 1 Ca at 3.57 Å", "Au2": "3 Ga at 2.56 Å, 3 Au at 3.03 Å, 1 In at 3.11 Å and 3 Ca at 3.14 Å", "In": "8 Au (6 at 2.89 and 2 at 3.11 Å)", "Ga": "6 Au (3 at 2.56 and 3 at 2.80 Å) and 3 Ca at 3.43 Å"}, "shortest_distances_of_other_pairs_Å": {"In–Ga": 3.66}, "lowest_mixture_of_other_formulas": [{"formula": "CaAu3Ga", "space_group": "Pa-3", "share_of_atoms": 0.536, "formation_energy_eV_per_atom": -0.614, "structure_is_from": "the Materials Project"}, {"formula": "Au2InGa2", "space_group": "P6_3/mmc", "share_of_atoms": 0.268, "formation_energy_eV_per_atom": -0.266, "structure_is_from": "the Materials Project"}, {"formula": "AuIn2", "space_group": "Fm-3m", "share_of_atoms": 0.107, "formation_energy_eV_per_atom": -0.312, "structure_is_from": "the Materials Project"}, {"formula": "CaAu2Ga2", "space_group": "P4/nmm", "share_of_atoms": 0.089, "formation_energy_eV_per_atom": -0.605, "structure_is_by_analogy": true}], "energy_above_that_mixture_meV_per_atom": 94}, "notes_on_the_results": {"notes": ["No lower state came from starting with parallel spins."]}, "run_times": {"relaxation_and_ground_state": ["The learned potential PET-MAD, first guess at the structure, which DFT may not use (8 atoms): 9 s on 4 vCPUs (AMD EPYC).", "r²SCAN single point, 5 runs (8 atoms): from 10 s (242 k-points, light settings) to 22 s (675 k-points) on 4 vCPUs (Intel Xeon), summing to 84 s.", "r²SCAN relaxation (8 atoms, 338 k-points, 8 steps): 12 s on 16 vCPUs (Intel Xeon).", "r²SCAN single point with band energies (8 atoms, 338 k-points, bands at 156 k-points): 6 s on 16 vCPUs (AMD EPYC).", "r²SCAN single point with density of states (8 atoms, 121 k-points, 968-point k-mesh for the density of states): 19 s on 4 vCPUs (Intel Xeon).", "r²SCAN+SOC single point with density of states (8 atoms, 121 k-points, 968-point k-mesh for the density of states): 13 s on 16 vCPUs (AMD EPYC).", "Together these used 16 vCPU-minutes."]}}